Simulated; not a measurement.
{"material": "amorphous SiO₂/largely crystalline HfO₂ with an oxide layer of 75% Zr and 25% Ge", "family": "dipole layers between amorphous silica and largely crystalline hafnia", "design": {"dopant": "Zr", "codopant": "Ge", "share": 25}, "added_cations_1e14_per_cm2": {"Ge": 1.81, "Zr": 5.44}, "method": "Learned potentials made this structure. NEP89 quenched the two films, and PET-MAD relaxed them, and then, with every mass set to 25 u, melted the middle of the stack at 5000 K, held it at 3200 K for 4.5 ps, cooled it to 1400 K in 9 ps and then to 100 K, and relaxed it. r²SCAN at 500 eV (PAW, Γ point, dipole correction) then relaxed it for up to 12 steps, towards 0.12 eV/Å. Atoms tagged 0 stayed where the potentials put them, and those tagged 2 moved as one body. The undoped stacks' and crystalline oxides' values were calculated beforehand in the DFT code, with the same PAW files. A threshold shift is the vacuum step of a blank, which is the same stack with a layer of HfO₂, less this stack's.", "check_against_measurements": "This method missed its check: for six elements, differences between mean shifts were 0.32 V off, where 0.25 was allowed and predicting no change gives 0.44. That supports a large change's direction, and not its size. The other quantities are unchecked. No measured shift was compared for Ge. No measured shift was compared for Zr.", "limits": "There is no silicon channel, gate metal or fixed charge, and the layer was put at the interface by hand. The potentials have no explicit long-range electrostatics. PET-MAD's energies favour large dipoles more than r²SCAN's do, so it probably exaggerates differences between layers. The slab's free faces can set its gap. The melt's height is fixed by an assumed volume for each oxide, which the added thickness mostly repeats.", "note": "This is one small glass. Its step scatters from glass to glass by 0.6 to 1.2 V, depending on the layer, so only the mean of many is a prediction. A state's shares are as the DFT code divides it among the atoms, and another division would give other shares.", "zero_of_the_shifts": "The blank only adds HfO₂ to HfO₂, which should shift nothing, yet its vacuum step lies 0.26 ± 0.05 V from that of the stack with no layer, for an unknown cause. So the zero of these shifts is unsure by about that much, and those from the blank were mostly more negative than the measured ones. This layer's mean shift is negative from the blank and positive from the stack with no layer, so the calculation doesn't show which way it moves a threshold.", "threshold_shift_of_all_cells_V": {"mean": -0.097, "standard_error": 0.07, "cells": 127, "mean_from_the_stack_with_no_layer": 0.168}, "r2SCAN": {"vacuum_step_hafnia_less_silica_eV": -3.506, "slab_gap_eV": 1.507, "highest_filled_state_shares": {"Si": 0.08, "O": 0.92, "Hf": 0.0, "Ge": 0.0, "Zr": 0.0}, "lowest_empty_state_shares": {"Si": 0.0, "O": 0.39, "Hf": 0.6, "Ge": 0.0, "Zr": 0.01}, "threshold_shift_V": 1.673, "largest_force_left_eV_per_angstrom": 0.362, "dopants": {"Ge": {"effective_coordination_number": 4.18, "oxygen_bond_angstrom": 1.781, "share_of_its_oxygens_on_Si": 0.33, "share_of_its_oxygens_on_Hf": 0.33}, "Zr": {"effective_coordination_number": 5.4, "oxygen_bond_angstrom": 2.099, "share_of_its_oxygens_on_Si": 0.4, "share_of_its_oxygens_on_Hf": 0.4}}, "Si_O_Si_bridges": 41, "oxygens_on_one_Si": 14, "O_O_bonds": 0}, "structure_from_the_learned_potentials": {"cell_angstrom": [10.5, 10.5, 29.0], "elements": "Si O O O O Si O Si O O O O O O O O Si O O O O Si Si O Si Si Si Si O O O O O O O O O Si O O O Si Si O O O Si O Si Si Si Si O O Si O O O O O O O Si Si O O Si Si O Si O O Hf O O O Hf O O Hf O Hf Hf Hf O O O Hf Hf Hf O O O O O O O O O O O Hf O Hf Hf O O O Hf Hf O Hf O Hf O O O O O Hf Hf O O O O O Hf O O O O Hf Hf O Hf O O O O O O O Hf Hf Ge Zr O Ge O Zr O O O O O O O O Zr Zr O O Zr Zr O O O O", "tags": "111110011001101000000000011101110111111111001001100110110110101100000001212111111121211212121212122122221121111111212222212221112212211122221222111111111111111111111111", "positions_angstrom": [[2.462, 9.781, 11.041], [5.704, 3.193, 10.09], [7.558, 9.97, 12.691], [2.108, 8.196, 10.836], [3.908, 10.246, 10.386], [8.188, 0.898, 6.779], [1.486, 5.811, 5.13], [4.272, 3.923, 10.442], [0.193, 6.463, 11.897], [5.612, 6.841, 7.127], [10.018, 4.666, 8.39], [8.256, 3.26, 9.607], [9.96, 4.533, 13.862], [2.063, 1.444, 7.75], [8.74, 9.085, 10.375], [3.98, 1.221, 5.802], [5.26, 0.381, 6.372], [0.76, 6.857, 7.446], [5.217, 0.581, 7.973], [10.128, 4.132, 5.883], [8.543, 2.496, 7.106], [6.962, 6.324, 7.925], [1.515, 7.2, 6.04], [6.756, 0.891, 5.967], [4.861, 9.972, 9.081], [1.638, 6.692, 11.139], [9.39, 2.316, 10.271], [7.065, 3.529, 13.105], [9.312, 0.175, 5.805], [3.531, 4.519, 9.232], [8.656, 6.814, 13.532], [2.695, 6.17, 12.289], [3.102, 7.544, 6.253], [10.161, 9.973, 12.507], [4.864, 5.023, 11.581], [2.274, 10.162, 12.602], [6.265, 9.454, 9.696], [9.888, 3.034, 13.089], [1.41, 0.045, 10.07], [10.374, 1.786, 9.114], [6.763, 5.504, 9.342], [4.159, 5.752, 12.818], [1.259, 4.335, 5.844], [4.125, 8.691, 8.388], [1.414, 5.882, 9.769], [7.865, 5.227, 7.06], [2.407, 1.551, 6.12], [0.691, 6.644, 14.424], [10.102, 6.151, 13.338], [0.943, 5.465, 8.267], [9.067, 4.085, 7.139], [7.736, 9.156, 9.098], [3.398, 2.939, 11.485], [0.387, 9.993, 7.669], [8.815, 10.1, 11.644], [5.812, 2.531, 12.973], [1.448, 0.438, 5.424], [8.654, 1.086, 10.999], [3.935, 4.492, 13.996], [7.754, 7.709, 8.358], [10.124, 3.149, 11.499], [8.077, 10.421, 8.124], [7.018, 4.131, 10.175], [1.242, 6.881, 15.89], [0.643, 8.482, 5.487], [5.111, 9.277, 6.048], [0.287, 9.986, 6.046], [4.492, 8.036, 6.931], [2.027, 2.975, 5.386], [0.948, 0.635, 8.671], [1.867, 4.512, 7.347], [0.463, 2.099, 13.802], [8.487, 9.728, 22.331], [8.726, 2.72, 20.102], [4.607, 9.721, 23.817], [6.002, 2.795, 19.844], [10.101, 1.129, 19.767], [6.022, 0.98, 15.397], [3.418, 1.665, 14.062], [9.47, 4.422, 16.419], [5.771, 4.237, 17.707], [4.791, 8.075, 19.771], [0.653, 0.967, 23.428], [2.197, 6.481, 18.513], [7.372, 0.979, 22.048], [8.675, 6.209, 20.148], [4.116, 9.456, 16.168], [5.904, 0.974, 23.442], [7.467, 6.336, 18.218], [3.244, 6.212, 22.337], [3.611, 9.746, 20.196], [1.798, 9.714, 23.856], [6.188, 9.713, 20.153], [4.607, 6.216, 23.819], [5.932, 6.22, 19.546], [1.799, 6.212, 23.856], [1.122, 0.715, 18.54], [7.052, 6.228, 23.87], [1.802, 2.713, 23.855], [0.726, 6.024, 19.831], [4.657, 4.472, 21.854], [0.655, 7.965, 23.433], [4.653, 0.969, 21.856], [0.654, 4.465, 23.432], [2.173, 2.535, 18.368], [0.839, 2.787, 20.042], [4.61, 2.724, 23.811], [3.546, 7.96, 18.162], [7.414, 2.608, 18.255], [10.004, 7.788, 19.781], [8.269, 2.926, 16.447], [4.841, 0.945, 19.717], [0.362, 6.168, 17.066], [10.082, 4.359, 19.717], [9.9, 0.979, 21.844], [3.477, 2.653, 20.041], [9.904, 7.973, 21.849], [4.657, 7.964, 21.859], [9.857, 9.728, 23.802], [5.904, 4.474, 23.444], [8.49, 6.228, 22.337], [3.467, 6.345, 20.205], [7.375, 7.976, 22.051], [7.053, 2.726, 23.864], [7.05, 9.726, 23.861], [6.257, 0.871, 18.182], [4.823, 4.443, 19.658], [3.595, 0.912, 18.039], [2.126, 0.964, 22.04], [9.858, 6.223, 23.81], [8.729, 0.94, 18.303], [8.488, 2.729, 22.333], [3.243, 9.715, 22.338], [9.082, 9.724, 20.186], [7.545, 9.814, 18.716], [3.211, 4.641, 18.325], [9.902, 4.476, 21.848], [2.13, 7.963, 22.047], [7.374, 4.481, 22.053], [2.126, 4.464, 22.042], [0.421, 3.632, 17.74], [9.86, 2.724, 23.804], [5.906, 7.972, 23.446], [3.242, 2.716, 22.334], [4.093, 2.856, 13.059], [7.622, 0.046, 14.545], [7.445, 4.355, 11.76], [5.386, 8.325, 16.378], [5.461, 6.558, 16.247], [2.238, 9.674, 17.512], [1.412, 8.444, 16.123], [2.687, 6.13, 16.266], [3.379, 2.94, 16.509], [8.11, 5.982, 16.272], [8.607, 8.028, 18.311], [6.146, 8.368, 17.999], [6.776, 8.666, 15.303], [5.164, 6.801, 13.505], [6.956, 6.568, 14.498], [4.204, 4.732, 16.333], [9.467, 10.477, 15.072], [6.807, 4.588, 14.3], [4.095, 1.066, 15.814], [0.843, 0.166, 14.013], [2.011, 0.393, 15.883], [1.122, 8.373, 18.825], [8.548, 4.572, 18.321], [8.348, 2.535, 13.472]]}, "structure_after_r2SCAN": {"cell_angstrom": [10.5, 10.5, 29.0], "elements": "Si O O O O Si O Si O O O O O O O O Si O O O O Si Si O Si Si Si Si O O O O O O O O O Si O O O Si Si O O O Si O Si Si Si Si O O Si O O O O O O O Si Si O O Si Si O Si O O Hf O O O Hf O O Hf O Hf Hf Hf O O O Hf Hf Hf O O O O O O O O O O O Hf O Hf Hf O O O Hf Hf O Hf O Hf O O O O O Hf Hf O O O O O Hf O O O O Hf Hf O Hf O O O O O O O Hf Hf Ge Zr O Ge O Zr O O O O O O O O Zr Zr O O Zr Zr O O O O", "tags": "111110011001101000000000011101110111111111001001100110110110101100000001212111111121211212121212122122221121111111212222212221112212211122221222111111111111111111111111", "positions_angstrom": [[2.452, 9.804, 10.985], [5.619, 3.432, 10.024], [7.485, 9.886, 12.477], [2.093, 8.268, 10.584], [3.905, 10.29, 10.383], [8.188, 0.898, 6.779], [1.486, 5.811, 5.13], [4.322, 4.46, 10.109], [0.186, 6.639, 11.738], [5.612, 6.841, 7.127], [10.018, 4.666, 8.39], [8.168, 3.187, 9.616], [9.894, 4.545, 13.601], [2.063, 1.444, 7.75], [8.804, 9.039, 10.272], [3.98, 1.221, 5.802], [5.26, 0.381, 6.372], [0.76, 6.857, 7.446], [5.217, 0.581, 7.973], [10.128, 4.132, 5.883], [8.543, 2.496, 7.106], [6.962, 6.324, 7.925], [1.515, 7.2, 6.04], [6.756, 0.891, 5.967], [4.861, 9.972, 9.081], [1.629, 6.8, 10.983], [9.372, 2.29, 10.198], [6.898, 3.654, 13.066], [9.312, 0.175, 5.805], [3.875, 5.248, 8.893], [8.567, 6.804, 13.099], [2.611, 6.415, 12.232], [3.102, 7.544, 6.253], [10.066, 9.808, 12.534], [4.892, 5.442, 11.403], [2.214, 10.047, 12.57], [6.272, 9.461, 9.706], [9.74, 2.986, 12.956], [1.383, 0.146, 10.114], [10.343, 1.785, 9.039], [6.895, 5.583, 9.381], [4.084, 5.978, 12.654], [1.259, 4.335, 5.844], [4.125, 8.691, 8.388], [1.432, 5.799, 9.768], [7.865, 5.227, 7.06], [2.407, 1.551, 6.12], [0.452, 6.518, 14.392], [10.027, 6.16, 13.076], [0.943, 5.465, 8.267], [9.067, 4.085, 7.139], [7.723, 9.147, 9.056], [3.257, 3.502, 11.049], [0.387, 9.993, 7.669], [8.818, 10.016, 11.544], [5.63, 2.717, 12.765], [1.448, 0.438, 5.424], [8.76, 1.046, 11.016], [3.806, 4.631, 13.657], [7.754, 7.709, 8.358], [10.062, 3.188, 11.396], [8.077, 10.421, 8.124], [7.03, 4.187, 10.159], [1.389, 7.195, 15.527], [0.643, 8.482, 5.487], [5.111, 9.277, 6.048], [0.287, 9.986, 6.046], [4.492, 8.036, 6.931], [2.027, 2.975, 5.386], [0.948, 0.635, 8.671], [1.867, 4.512, 7.347], [0.233, 1.99, 13.679], [8.878, 10.084, 21.816], [9.101, 3.126, 19.616], [4.997, 10.077, 23.302], [6.374, 3.133, 19.424], [10.461, 1.512, 19.275], [6.108, 1.17, 15.051], [3.243, 1.864, 13.513], [9.856, 4.788, 15.938], [6.176, 4.479, 17.258], [5.2, 8.439, 19.287], [1.044, 1.323, 22.913], [2.576, 6.767, 18.046], [7.763, 1.335, 21.532], [9.092, 6.55, 19.694], [4.178, 9.737, 15.601], [6.295, 1.33, 22.926], [7.711, 6.678, 17.624], [3.635, 6.568, 21.822], [3.988, 10.068, 19.676], [2.188, 10.07, 23.34], [6.6, 10.092, 19.657], [4.998, 6.572, 23.303], [6.307, 6.566, 19.065], [2.19, 6.568, 23.34], [1.53, 1.04, 18.184], [7.443, 6.584, 23.354], [2.193, 3.069, 23.339], [1.153, 6.377, 19.431], [5.048, 4.828, 21.338], [1.046, 8.321, 22.917], [5.044, 1.325, 21.341], [1.045, 4.821, 22.916], [2.535, 2.865, 17.85], [1.202, 3.184, 19.502], [5.001, 3.08, 23.295], [3.978, 8.268, 17.577], [7.763, 3.011, 17.783], [10.355, 8.109, 19.232], [8.664, 3.307, 15.99], [5.23, 1.301, 19.183], [0.653, 6.653, 16.895], [10.446, 4.77, 19.21], [10.29, 1.335, 21.329], [3.848, 2.99, 19.503], [10.295, 8.329, 21.333], [5.048, 8.32, 21.344], [10.248, 10.084, 23.287], [6.294, 4.83, 22.928], [8.881, 6.584, 21.821], [3.858, 6.723, 19.701], [7.766, 8.332, 21.536], [7.444, 3.082, 23.348], [7.44, 10.082, 23.345], [6.652, 1.27, 17.708], [5.211, 4.776, 19.118], [3.952, 1.188, 17.517], [2.517, 1.32, 21.525], [10.249, 6.578, 23.294], [9.116, 1.338, 17.826], [8.879, 3.085, 21.817], [3.634, 10.071, 21.823], [9.471, 10.063, 19.654], [7.938, 10.195, 18.169], [3.618, 4.992, 17.786], [10.292, 4.832, 21.332], [2.521, 8.319, 21.532], [7.765, 4.837, 21.537], [2.517, 4.82, 21.526], [0.834, 4.01, 17.185], [10.251, 3.08, 23.289], [6.296, 8.328, 22.93], [3.633, 3.072, 21.818], [3.926, 3.102, 12.572], [7.662, 0.21, 14.239], [7.4, 4.462, 11.758], [5.358, 8.555, 16.097], [5.79, 6.774, 16.182], [2.536, 10.011, 17.095], [1.498, 8.796, 15.476], [2.875, 6.481, 15.781], [3.745, 3.238, 16.02], [8.368, 6.286, 15.727], [8.888, 8.339, 17.817], [6.426, 8.833, 17.53], [6.714, 8.813, 14.901], [4.981, 6.898, 13.629], [6.988, 6.831, 14.207], [4.562, 5.028, 15.685], [9.364, 10.429, 15.089], [6.497, 4.719, 14.273], [4.159, 1.341, 15.191], [0.777, 0.047, 13.967], [2.086, 0.775, 15.606], [1.541, 8.709, 18.358], [8.907, 4.994, 17.824], [8.159, 2.59, 13.372]]}, "run_times": ["melt and quench of 2 cells with the learned potential PET-MAD, 64 runs (168 atoms): 2,061 to 4,903 s each on 4 vCPUs (AMD EPYC, Intel Xeon).", "r²SCAN relaxation, 128 runs (168 atoms): 101 to 600 s each on 16 vCPUs (AMD EPYC, Intel Xeon).", "HSE06 single point, 4 runs (168 atoms): 434 to 776 s each on 16 vCPUs (AMD EPYC, Intel Xeon)."]}